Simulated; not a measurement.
{"formula": "Cu2CdSiSe2S2", "space_group": "C2", "property": "surface energy and band edges", "of": {"face": "(2 0 1)", "terminations": ["Cu, with Se at 0.29 Å beneath it as cut", "S, with Si at 0.48 Å beneath it as cut"]}, "method": {"name": "r²SCAN on a slab, with HSE06 for the band edges that are marked so", "program": "dft", "known_error": "In our tests on ten faces, ionisation energies were on average 0.4 eV off in HSE06 and 0.8 in r²SCAN, and up to 1.1 and 1.7 too low (MgO), and seven faces' affinities 0.3 and 0.4 eV off on average, and up to 0.9 and 1.2; the surface energy is untested."}, "notes": ["The cut breaks 3.6 Cu–S (2.28 to 2.29 Å), 3.6 Cu–Se (2.44 Å), 1.8 Cd–S (2.56 Å) and 1.8 Si–Se (2.29 Å) bonds per nm², for the two new faces together.", "The slab's two sides differ, so its energy and stress are their means, and any pair of numbers is in the order of the terminations.", "The slab is bare and stoichiometric. A learned potential (PET-OMat) chose its cut and starting positions, from which r²SCAN relaxed it, with its middle held. A reconstruction may have been missed.", "The remaining notes are on the crystal's structure and ground state.", "r²SCAN puts Cu's and Ag's filled d levels too high, so such a compound's gap is typically 0.6 to 1.1 eV too narrow, and can close."], "caution": "Some of these results are doubtful; see the notes after them.", "structure": {"cell": {"a": 11.878, "b": 5.59, "c": 5.598, "beta": 117.18}, "sites": [["Cu", "4c", 0.2504, 0, 0.2791], ["Cd", "2a", 0, 0.4972, 0], ["Si", "2b", 0, 0.018, 0.5], ["Se", "4c", 0.1342, 0.7866, 0.8546], ["S", "4c", 0.1269, 0.2277, 0.4059]], "relaxed_in": "r²SCAN", "starting_structure": "a calculated one from the Open Quantum Materials Database", "slab": {"atoms": 48, "thickness_A": 18.0, "surface_cell": {"a": 5.59, "b": 10.24, "gamma": 74.2}}}, "values": {"mean_surface_energy_J_per_m2": 0.48, "ionisation_energy_eV": [5.16, 5.36], "electron_affinity_eV": [4.09, 4.28], "ionisation_energy_hse06_eV": [5.77, 5.93], "electron_affinity_hse06_eV": [3.9, 4.07], "mean_tensile_surface_stress_averaged_over_directions_N_per_m": 0.1, "outer_atoms_move_out_from_slab_middle_A": [{"Cu": -0.83}, {"S": -0.11}]}, "ground_state": {"method": "r²SCAN", "program": "dft", "energy_above_hull_meV_per_atom": 12, "magnetic_order": "none"}, "notes_on_the_results": {"notes": ["Relaxing moves Cu atoms by up to 1.0 Å, so the values are of a face that has rearranged, and may no longer end as it was cut.", "Another cut of this face, which the learned potential puts about as low or lower, wasn't calculated to the end or failed a check."]}, "run_times": {"this_property": ["The learned potential PET-OMat, first guess at the structure, which DFT may not use (8 atoms): 7 s on 4 vCPUs (AMD EPYC).", "The learned potential PET-OMat, screening and relaxations of candidate slabs, 3 runs (at most 128 atoms): from 89 s (1 face) to 4.0 min (15 faces) on 16 vCPUs (AMD EPYC), summing to 7.5 min.", "r²SCAN relaxation in a fixed cell (24 atoms, 9 k-points, cell with vacuum, 5 steps): 52 s on 4 vCPUs (Intel Xeon 6975P-C).", "r²SCAN relaxation in a fixed cell (32 atoms, 9 k-points, cell with vacuum, 4 steps): 20 s on 16 vCPUs (Intel Xeon).", "r²SCAN single point, 2 runs: 23 s (8 atoms, 80 k-points) and 27 s (24 atoms, 16 k-points, cell with vacuum) on 4 vCPUs.", "r²SCAN single point (32 atoms, 16 k-points, cell with vacuum): 28 s on 16 vCPUs (Intel Xeon).", "r²SCAN single point with band energies (32 atoms, 16 k-points, bands at 28 k-points, cell with vacuum): 48 s on 16 vCPUs (AMD EPYC).", "r²SCAN single point with band energies (8 atoms, 48 k-points, bands at 1 k-point): 6 s on 4 vCPUs (Intel Xeon 6975P-C).", "HSE06 single point with band energies (8 atoms, 5×5×5 k-mesh, bands at 2 k-points): 43 s on 16 vCPUs (Intel Xeon).", "r²SCAN single point with band energies (8 atoms, 5×5×5 k-mesh, bands at 1 k-point): 15 s on 4 vCPUs (AMD EPYC).", "r²SCAN single point with band energies, 2 runs (8 k-points, cell with vacuum): 92 s (48 atoms, bands at 22 k-points) and 2.2 min (72 atoms, bands at 18 k-points) on 16 vCPUs (AMD EPYC).", "r²SCAN single point, 5 runs: from 9 s (8 atoms, 64 k-points) to 39 s (48 atoms, 3 k-points, cell with vacuum) on 4 vCPUs (AMD EPYC), summing to 1.9 min.", "r²SCAN single point, 9 runs: from 14 s (32 atoms, 6 k-points, cell with vacuum) to 4.7 min (96 atoms, 30 k-points, cell with vacuum) on 16 vCPUs (AMD EPYC), summing to 9.7 min.", "HSE06 single point, 3 runs (cell with vacuum): from 43 s (24 atoms, 9 k-points) to 1.8 min (48 atoms, 3 k-points) on 16 vCPUs (AMD EPYC), summing to 3.9 min.", "r²SCAN relaxation in a fixed cell, 4 runs (6 k-points, cell with vacuum): from 30 s (32 atoms, 7 steps) to 78 s (72 atoms, 6 steps) on 16 vCPUs (AMD EPYC), summing to 3.2 min.", "Together these used 8.4 vCPU-hours.", "These runs were for 4 cuts of its faces together."]}}